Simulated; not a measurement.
{"formula": "Ca2PdPt3Sn4", "space_group": "P-4m2", "property": "optical response and colour of a metal", "method": {"name": "r²SCAN", "program": "dft", "known_error": "In our tests on 21 metals, its reflectance near 633 nm missed the measured one by 4 percentage points in the median, but by 19 to 28 in copper, TiN and AuAl₂, and in an earlier test by 38 in VN."}, "notes": ["The spectrum is that of independent particles, without local fields or spin–orbit coupling. The free electrons' damping isn't calculated, but taken as 0.1 eV. The transitions between bands are smeared by 0.1 eV, and their lifetimes, which would smooth peaks and dips, are left out.", "A reflectance is a flat surface's at normal incidence, and the colour is that of its mirror reflection in daylight. They and ε are means over polarisations. The film is free-standing and has that mean ε, and the sunlight is AM1.5G. The sphere is far smaller than the wavelength, and a value for a range is a mean over photon energy.", "The lowest plasmon is taken as the first energy at which ε₁ rises through zero with an ε₂ under 2, or under 5 if that zero is sharp. The strongest peak of energy loss can lie far higher. Over 8 eV ε₁ often grazes zero, so the plasmon can be many eV wide, and another zero could have counted. Its energy hasn't been tested against measurement."], "structure": {"cell": {"a": 4.567, "c": 10.709}, "sites": [["Ca", "2g", 0, 0.5, 0.2421], ["Pd", "1a", 0, 0, 0], ["Pt", "1b", 0.5, 0.5, 0], ["Pt", "2g", 0, 0.5, 0.6307], ["Sn", "1c", 0.5, 0.5, 0.5], ["Sn", "1d", 0, 0, 0.5], ["Sn", "2g", 0, 0.5, 0.8743]], "relaxed_in": "r²SCAN", "starting_structure": "a calculated one from the Alexandria database"}, "values": {"unscreened_plasma_energy_of_free_electrons_eV": 4.79, "least_unscreened_plasma_energy_over_polarisations_eV": 3.25, "polarisation_of_plasmon_and_onset": "across c", "lowest_plasmon_eV": 12.23, "interband_onset_eV": null, "reflectance_percent": {"450 nm": 48, "550 nm": 64, "633 nm": 68, "650 nm": 68}, "permittivity_at_633_nm": {"ε1": -11, "ε2": 12}, "interband_ε2": {"0.5 eV": 57, "0.75 eV": 62, "1 eV": 38, "1.25 eV": 25, "1.5 eV": 20, "2 eV": 11, "3 eV": 5.3, "5 eV": 6.9}, "plasmonic_quality_−ε1/ε2_at_633_nm": 0.89, "colour_CIELAB": {"L*": 83, "a*": -1, "b*": 14, "C*": 14}, "sunlight_absorbed_by_an_opaque_piece_percent": 34, "daylight_through_a_10_nm_film_percent": 40, "width_of_hyperbolic_range_eV": 0.0, "absorption_of_a_small_sphere_in_water_um2_per_um3": {"400 to 700 nm": 32, "700 to 1350 nm": 4.9}, "mean_interband_ε2_from_800_to_2500_nm": 39}, "ground_state": {"method": "r²SCAN", "program": "dft", "energy_above_hull_meV_per_atom": 36, "magnetic_order": "none"}, "notes_on_the_results": {"notes": ["The free electrons' plasma energy is 4.79 eV (5.4 across c and 3.2 along c). The plasmon is given for light polarised across c, where the crystal conducts best. That polarisation's ε₁ first rises through zero at 3.27 eV, but with an ε₂ of 6.2 that is too damped to count as a plasmon. The lowest zero that is sharp, or has little loss, is the plasmon at 12.23 eV. By axis, the lowest plasmons are: none under 8 eV (a zero at 3.27 eV is too damped) across c and 3.03 eV (a zero at 0.32 eV is too damped) along c.", "Up to 8 eV, the mean ε₂ of the transitions between bands has a local peak of 7.1 at 4.5 eV. For light polarised across c, the ε₂ of the transitions between bands is already over 1 at 0.3 eV, the lowest energy that is looked at, so no onset is given. A clear window, in which it stays under 1 just above the plasmon, is looked for only where the plasmon lies under 5 eV.", "At 633 nm, depending on the polarisation, it reflects 65% across c and 73% along c, a contrast of 8 points.", "Between 0.5 and 5 eV, a small sphere of it in water absorbs with its most prominent peak at 2.89 eV, where its cross-section for each volume is 53 μm² per μm³ and ε is −2.1 + 3.5i for the polarisation that absorbs most. The sphere's plasmon needs ε₁ near −3.5 and a small ε₂.", "From 5.07 eV to 5.52 eV, ε₁ is negative for one polarisation and positive for another, and that is the widest of several such stretches. But to count as hyperbolic it has to be larger in size than ε₂ in both, and no such range is 0.05 eV wide. Within that stretch it comes nearest at 5.14 eV, where ε is 0.67 + 6.8i across c and −0.74 + 7.7i along c."]}, "run_times": {"this_property": ["r²SCAN single point with independent-particle optics (10 atoms, 256 k-points, 128-point k-mesh for the optics, 172 bands, k·p interpolation between the k-points): 4.5 min on 4 vCPUs (Intel Xeon)."]}}